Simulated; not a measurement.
{"formula": "ScNi3Ge2", "space_group": "P6/mmm", "property": "orbital make-up of the electronic states", "method": {"name": "r²SCAN, with Löwdin's projections of the states", "program": "our DFT code", "known_error": "In our tests on 61 crystals, our DFT code and VASP agreed within 0.05 eV on a centre and 1 point on a share nine times in ten, but another choice of orbitals often changes a share by 10 to 60% of itself, and typically moves a centre by 0.1 eV, or by 0.3 for an early metal's d and 0.7 for a metal's p."}, "notes": ["Our DFT code projects the states on free atoms' orbitals, made orthogonal by Löwdin's method, and our own script averages over energy, so counts and shares are approximate.", "A shell's centre is the mean energy of the middle 80% of its filled states, over all its element's atoms, and its marks are the means around their 10% and 90% points. Its count includes its share of the bonds, so a formally empty shell has one too.", "Energies are from the Fermi level, and states are counted down to −12 eV, or −17 for Sc 3d, Ge 4s and Ge 4p. A shell may have gaps between its marks, so its centre is a mean and needn't be a level. Weight in a distant band can pull a mark far out, and the centre too.", "Densities of states are of both spins, and are converged to about 5%, except beside narrow peaks and in dips. Those at the Fermi level are averaged over about 0.1 eV, so beside a steep edge they take in its tail.", "The rest of the states lies in shells that aren't named, such as most elements' outer s, or in no orbital, as between the atoms. Most metals' empty p shells aren't projected on, so their neighbours' counts and shares take in part of that weight.", "The d shell of Sc is wide enough to take in part of the neighbours' states, so its weight in the filled states and at the Fermi level can be too high."], "caution": "The crystal's structure or ground state is in some doubt; see the notes after the results.", "structure": {"cell": {"a": 5.083, "c": 3.718}, "sites": [["Sc", "1a", 0, 0, 0], ["Ni", "3g", 0.5, 0, 0.5], ["Ge", "2c", "1/3", "2/3", 0]], "relaxed_in": "r²SCAN", "starting_structure": "a guess, made by putting other elements into a known structure and scaling its cell"}, "values": {"filled_shells": {"Sc 3d": {"electrons_per_atom": 1.9, "centre_eV": -2.18, "lower_mark_eV": -6.7, "upper_mark_eV": -0.3}, "Ni 3d": {"electrons_per_atom": 8.9, "centre_eV": -2.39, "lower_mark_eV": -4.1, "upper_mark_eV": -1.2}, "Ge 4s": {"electrons_per_atom": 1.4, "centre_eV": -9.84, "lower_mark_eV": -12.0, "upper_mark_eV": -4.5}, "Ge 4p": {"electrons_per_atom": 3.1, "centre_eV": -4.41, "lower_mark_eV": -7.7, "upper_mark_eV": -1.2}}, "states_at_the_fermi_level_per_eV_per_atom": 0.57, "mean_states_per_eV_per_atom_in_ranges_from_the_fermi_level": {"−1.5 to 0 eV": 0.73, "−0.3 to 0 eV": 0.5, "0 to 0.3 eV": 0.64, "0 to 1.5 eV": 0.56}, "shares_at_the_fermi_level_percent": {"Ni 3d": 48, "Sc 3d": 26, "Ge 4p": 18, "Ge 4s": 1, "the rest": 7}, "states_at_the_fermi_level_per_eV_per_atom_of_its_element": {"Sc 3d": 0.88, "Ni 3d": 0.54, "Ge 4s": 0.023, "Ge 4p": 0.31}}, "ground_state": {"method": "r²SCAN", "program": "our DFT code", "energy_above_hull_meV_per_atom": 99, "magnetic_order": "ferromagnetic"}, "notes_on_the_results": {"notes": ["Within 1.5 eV of the Fermi level the density of states, per eV and atom and averaged over about 0.1 eV, is highest (2.03) at the lower end of that range. Within 1.5 eV of the Fermi level it is lowest (0.42) at the upper end of that range.", "The remaining notes are on the crystal's structure and ground state.", "Another structure of this formula, one from Alexandria in space group C2/m, lies 91 meV per atom below the crystal.", "DFT often gives a metal weak moments that the real one lacks, so this one's may not be real."]}, "run_times": {"this_property": ["Our DFT code, r²SCAN single point with density of states (6 atoms, 640 k-points, 4,050-point k-mesh for the density of states, spin-polarised): 39 s on 16 vCPUs (Intel Xeon)."]}}